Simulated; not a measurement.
{"formula": "Ti4Co2Pt3", "space_group": "P-3m1", "property": "Bader charges", "method": {"name": "r²SCAN, with Bader's analysis of the density", "program": "our DFT code", "known_error": "In our tests on over 100 crystals, our DFT code's and VASP's mean charges of an element differed by 0.01 e in the median, and by about 0.3 e at most, in perchlorates, where our DFT code's match a calculation with all the electrons."}, "notes": ["Sites are numbered by element in the order of the structure's list, and are given only where an element's atoms differ by 0.05 e or more.", "A Bader charge is not an oxidation state: in a salt it's usually smaller, and in an alloy it also counts how the atoms share the space.", "Our own script averages the atoms' charges, and gives any maximum of the density on a bond between two like atoms of a non-metal or metalloid to those atoms.", "Electrons between the atoms, as in an electride, count as an atom's unless the density has a maximum there.", "The values leave out spin–orbit coupling.", "The remaining notes are on the crystal's structure and ground state.", "r²SCAN puts the magnetic metals Cr, Fe and Co too low in energy beside many of their compounds, so one that has been made can seem unstable, most of all where that element is among its competing phases.", "r²SCAN can give a metal moments that are too large, or that the real one lacks, and can choose the wrong order."], "caution": "The crystal's structure or ground state is in some doubt; see the notes after the results.", "values": {"mean_charges_e": {"Ti": 1.48, "Co": -0.38, "Pt": -1.72}, "charges_of_unlike_sites_e": {"Ti1": 1.44, "Ti2": 1.52, "Pt1": -2.18, "Pt2": -1.49}, "mean_basin_volumes_Å3": {"Ti": 9.4, "Co": 14.4, "Pt": 22.4}}, "structure": {"cell": {"a": 4.358, "c": 8.125}, "sites": [["Ti", "2c", 0, 0, 0.3373], ["Ti", "2d", "1/3", "2/3", 0.1101], ["Co", "2d", "1/3", "2/3", 0.7842], ["Pt", "1a", 0, 0, 0], ["Pt", "2d", "1/3", "2/3", 0.4147]], "relaxed_in": "r²SCAN", "starting_structure": "a calculated one from the Alexandria database"}, "ground_state": {"method": "r²SCAN", "program": "our DFT code", "energy_above_hull_meV_per_atom": 75, "magnetic_order": "ferromagnetic"}, "notes_on_the_results": {"notes": ["The remaining notes are on the crystal's structure and ground state.", "The crystal's relaxation moved far from the starting structure.", "The crystal's relaxation began in space group C2/m with 9 atoms in the primitive cell, and ended within 0.03 Å of the higher symmetry of space group P-3m1."]}, "run_times": {"this_property": ["Our DFT code, r²SCAN single point with Bader charges (9 atoms, 720 k-points, spin-polarised): 56 s on 16 vCPUs (AMD EPYC)."]}}